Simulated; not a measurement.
{"formula": "SrMgAsBr", "space_group": "R-3m", "property": "band gap", "method": {"name": "HSE06, without phonons or spin–orbit coupling, but for the values that name the coupling", "program": "dft", "known_error": "In our tests on 150 semiconductors to which it gave 1 to 4 eV, HSE06 missed the measured gap by 0.3 eV on average, and was up to about 1 eV too narrow in ionic ones."}, "notes": ["In our tests on 16 gaps under 4 eV, HSE06 with the coupling was 0.2 eV narrower than measured on average, and it can be 1 eV narrower in an ionic crystal.", "Coordinates of k are in the reciprocal axes of the conventional cell."], "values": {"band_gap_eV": 2.49, "gap_type": "indirect", "valence_top_at": "Γ", "conduction_bottom_at": "zone-boundary point k = (0, 0.5, 1)", "least_direct_gap_eV": 2.99, "least_direct_gap_at": "Γ", "band_gap_with_spin_orbit_eV": 2.4}, "structure": {"cell": {"a": 4.434, "c": 40.697}, "sites": [["Sr", "6c", 0, 0, 0.0907], ["Mg", "6c", 0, 0, 0.3101], ["As", "6c", 0, 0, 0.3764], ["Br", "6c", 0, 0, 0.2032]], "relaxed_in": "r²SCAN+rVV10", "starting_structure": "a calculated one from the Alexandria database"}, "ground_state": {"method": "r²SCAN+rVV10", "program": "dft", "energy_above_hull_meV_per_atom": 28, "band_gap_eV": 2.21, "magnetic_order": "none"}, "notes_on_the_results": {"notes": ["The gap with spin–orbit coupling is HSE06's, less the 0.09 eV that the coupling takes from the gap in r²SCAN on this structure."]}, "run_times": {"this_property": ["HSE06 single point with band energies (8 atoms, 49 k-points, bands at 3 k-points): 24 s on 16 vCPUs (Intel Xeon).", "r²SCAN single point, 2 runs (8 atoms): 8 s (49 k-points) and 12 s (196 k-points) on 4 vCPUs (Intel Xeon).", "r²SCAN single point with band energies, 2 runs (8 atoms, 49 k-points): 6 s (bands at 14 k-points) and 16 s (bands at 41 k-points) on 4 vCPUs (Intel Xeon).", "r²SCAN+SOC single point with band energies (8 atoms, 49 k-points, with a search for the band edges over many further k-points): 13 s on 16 vCPUs (Intel Xeon).", "Together these used 13 vCPU-minutes.", "Of these, the runs added for a study of the band edges with spin–orbit coupling (methods run: r²SCAN, r²SCAN+SOC) used 6.3 vCPU-minutes.", "A calculation may also rest on runs that weren't added for it."]}}